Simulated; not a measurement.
{"formula": "TlMo3Se3", "space_group": "P6_3/m", "property": "Bader charges", "method": {"name": "r²SCAN+rVV10, with Bader's analysis of the density", "program": "our DFT code", "known_error": "In our tests on over 100 crystals, our DFT code's and VASP's mean charges of an element differed by 0.01 e in the median, and by about 0.3 e at most, in perchlorates, where our DFT code's match a calculation with all the electrons."}, "notes": ["A Bader charge is not an oxidation state: in a salt it's usually smaller, and in an alloy it also counts how the atoms share the space.", "Our own script averages the atoms' charges, and gives any maximum of the density on a bond between two like atoms of a non-metal or metalloid to those atoms.", "Electrons between the atoms, as in an electride, count as an atom's unless the density has a maximum there.", "The values leave out spin–orbit coupling."], "caution": "The crystal's structure or ground state is in some doubt; see the notes after the results.", "values": {"mean_charges_e": {"Tl": 0.61, "Mo": 0.64, "Se": -0.85}, "mean_basin_volumes_Å3": {"Tl": 28.5, "Mo": 14.4, "Se": 28.3}}, "structure": {"cell": {"a": 8.982, "c": 4.483}, "sites": [["Tl", "2c", "1/3", "2/3", 0.25], ["Mo", "6h", 0.1509, -0.0323, 0.25], ["Se", "6h", -0.0662, 0.6341, 0.25]], "relaxed_in": "r²SCAN+rVV10", "starting_structure": "a calculated one from the Materials Project"}, "ground_state": {"method": "r²SCAN+rVV10", "program": "our DFT code", "energy_above_hull_meV_per_atom": 0, "magnetic_order": "none"}, "notes_on_the_results": {"notes": ["The remaining notes are on the crystal's structure and ground state.", "The crystal's relaxation moved far from the starting structure.", "The ground state's bands, in r²SCAN+rVV10, touch or overlap only slightly, and that functional can close a real gap."]}, "run_times": {"this_property": ["Our DFT code, r²SCAN+rVV10 single point with Bader charges (14 atoms, 225 k-points): 16 s on 16 vCPUs (Intel Xeon)."]}}